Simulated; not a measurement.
{"material": "A free film of antipolar orthorhombic (Pbca) Hf0.5Zr0.5O2 with (211) faces, 5 layers of cations thick, with its lattice free, bare", "series": ["A free film of antipolar orthorhombic (Pbca) Hf0.5Zr0.5O2 with (211) faces, 5 layers of cations thick, bare. What changes is the strain.", "A free film of Hf0.5Zr0.5O2 with faces that come from the fluorite cube's {111}, 5 layers of cations thick, with its lattice free, bare. What changes is the phase and its face.", "A free film of a compound in the phase antipolar orthorhombic (Pbca) with (211) faces, 5 layers of cations thick, with its lattice free, bare. What changes is the compound."], "method": "Plane-wave PAW DFT in VASP 6.6.1, with static nuclei and a 600 eV cutoff, on a neutral periodic film of Zr20Hf20O80 with 14 Å of vacuum and a dipole correction. It was cut from the crystal's r²SCAN+rVV10 structure (indexed on a cell of 10.023, 5.238 and 5.063 Å at 90.0°, 90.0° and 90.0°), with a face of 7.286 × 12.391 Å at 88.9°. Hf and Zr fill alternate planes, which cross the film. Energies are on a 1×1 k-mesh that is shifted off Γ. Levels are on a 2×2 one with Γ, which can miss a band's edge, and so are HSE06's energies, as differences from r²SCAN+rVV10's. One-shot HSE06 is HSE06's energy and levels on r²SCAN+rVV10's orbitals, without self-consistency. There is no vibrational energy, substrate or electrode. It began as the film that was found at that lattice with the help of the learned potential PET-MAD, whose search is in its own record, and r²SCAN+rVV10 then relaxed its atoms and its face's cell, with steps from PET-MAD. Areas are those before that, and its bonds are compared with the crystal's with that strain undone. Every atom was free, with no symmetry. The other functionals' values are single points on that structure and on its crystal's. By our own marks, a film keeps its phase if at most a twentieth of its middle layers' bonds break, as few are new, and as vectors they lie within 0.35 Å of the crystal's on average. A bond that moves by over 1.2 Å counts as broken.", "known_errors": ["r²SCAN+rVV10's bare surface energies, as means over Wulff shapes, against 17 measured on oxides, nearly all by calorimetry on powders: 28% off on average (our mark is 25%), and 7 are too large in size; the changes between them are 79% off (mark 50%), and 37 of 49 go the right way. This missed our marks. The measurements disagree too: monoclinic ZrO2 has 3.45 J/m² by its heat of solution (Radha et al., 2009), and 1.93 by that of adsorbing water (Drazin and Castro, 2015).", "r²SCAN+rVV10's shifts of the outer atoms, against 18 from diffraction on TiO2, Al2O3, MgO and ZnO: 64% off on average (our mark is 40%), and 12 are too large in size; 16 of 18 have the right sign. This missed our marks.", "The crystals' ionisation energies in HSE06, one-shot or self-consistent, against 9 from photoemission on oxides and GaN: 7% off on average (our mark is 10%), and 3 are too large in size; the changes between them are 71% off (mark 50%), and 24 of 27 go the right way. This missed our marks.", "A search with twice the effort, from another seed, found a lower form, by over 0.02 J/m², in 0 of 40 bare films that keep their phase. The largest gain was 0.00 J/m², or 0% of their mean surface energy.", "The records give the forms so found, but a film with no such start may have missed as much.", "In PBEsol, Quantum ESPRESSO's energies for each area differ from VASP's by 1.1% on average, in 82 of our bare films.", "On average over the 306 of our bare Hf0.5Zr0.5O2 films that had both, one-shot HSE06 differs from self-consistent HSE06 by 0.2% in the energy for each area, +0.05 eV (+0.6%) in the ionisation energy and +0.13 eV (+2.4%) in the gap."], "thickness_at_the_crystal's_density_nm": 1.47, "r²SCAN+rVV10_phase": "Of the 106 bonds that its middle has as cut, it has broken 0, and it has made 0 new. As vectors they lie 0.03 Å from the crystal's. The coordination there is 6.8. So it keeps its phase.", "energies": {"about": "The film's energy over that of its crystal, for the area of its two faces, so it's their mean.", "surface_energy_J_per_m2": {"r²SCAN+rVV10": 1.511, "r²SCAN": 1.276, "PBEsol": 1.19, "LDA": 1.383, "one-shot HSE06": 1.141, "spread_as_percent_of_the_main_value": 24}, "the_compound's_usual_phase": "monoclinic (P2₁/c)", "the_film's_energy_over_that_phase's_crystal_meV_per_cation": {"r²SCAN+rVV10": 447.2, "r²SCAN": 400.4, "PBEsol": 375.9, "LDA": 416.3, "one-shot HSE06": 376.2}, "its_own_crystal's_part_of_that_meV_per_cation": {"r²SCAN+rVV10": 21.6, "r²SCAN": 40.9, "PBEsol": 40.9, "LDA": 26.8, "one-shot HSE06": 54.8}}, "r²SCAN+rVV10_stress": {"principal_strains_percent": [-1.17, -1.33], "energy_gained_by_freeing_the_lattice_meV_per_cation": 13.4}, "levels_eV": {"the_top's_vacuum_over_the_bottom's": {"r²SCAN+rVV10": -0.06, "r²SCAN": -0.06, "PBEsol": -0.05, "LDA": -0.05}, "about_the_edges": "Against the vacuum beside each face. The film's own edges are its last filled and first empty levels, wherever in the film they lie. The crystal's edges are those of the bulk, placed by the mean potential at the middle layers' cations, so they leave out surface states and confinement.", "the_film's_own_edges": {"r²SCAN+rVV10": {"top": {"ionisation_energy": 7.11, "electron_affinity": 3.02}, "bottom": {"ionisation_energy": 7.16, "electron_affinity": 3.08}, "gap": 4.09}, "one-shot HSE06": {"top": {"ionisation_energy": 7.85, "electron_affinity": 2.56}, "bottom": {"ionisation_energy": 7.91, "electron_affinity": 2.62}, "gap": 5.29}}, "the_crystal's_edges": {"r²SCAN+rVV10": {"top": {"ionisation_energy": 7.47, "electron_affinity": 2.99}, "bottom": {"ionisation_energy": 7.53, "electron_affinity": 3.05}, "gap": 4.48}, "one-shot HSE06": {"top": {"ionisation_energy": 8.22, "electron_affinity": 2.52}, "bottom": {"ionisation_energy": 8.28, "electron_affinity": 2.58}, "gap": 5.7}}}, "r²SCAN+rVV10_structure": {"about": "Coordinations are Hoppe's effective ones, with their weighted bond lengths. An anion's charge is Bader's, with its hydrogens'. A face's anions are those down to 1.2 Å under its outer layer of cations.", "space_group_within_0.05_A": "P1", "its_cut_leaves_two_like_faces": true, "the_crystal": {"coordination": 6.9, "bond_A": 2.141, "bader_charge_e": 2.67, "anions": ["8 O on 3 cations at 2.11 Å, -1.33 e", "8 O on 4 cations at 2.18 Å, -1.34 e"]}, "layers_of_cations_from_the_top": {"coordination": [5.7, 6.8, 6.8, 6.8, 5.8], "bond_A": [2.11, 2.131, 2.131, 2.131, 2.11], "bader_charge_e": [2.64, 2.67, 2.67, 2.67, 2.64]}, "spacings_between_them_A": [2.99, 2.982, 2.982, 2.988], "their_changes_from_the_crystal's_percent": [1.5, 1.2, 1.2, 1.5], "each_face's_anions_and_any_foreign_ones_inside": {"top": ["3 O on 2 cations at 1.99 Å, -1.26 e", "8 O on 3 cations at 2.15 Å, -1.34 e", "4 O on 4 cations at 2.17 Å, -1.34 e"], "bottom": ["3 O on 2 cations at 1.99 Å, -1.25 e", "8 O on 3 cations at 2.15 Å, -1.34 e", "4 O on 4 cations at 2.17 Å, -1.34 e"]}, "cell_A": [[7.192, 0.005, 0.0], [0.254, 12.238, 0.0], [0.0, 0.0, 28.3]], "fractional_positions": {"O": "0.4907 0.0881 0.7530; 0.8760 0.9860 0.7466; 0.5947 0.4970 0.7445; 0.7471 0.2693 0.7437; 0.2121 0.7494 0.7396; 0.2407 0.2873 0.7376; 0.7269 0.7684 0.7357; 0.9908 0.5072 0.7221; 0.2381 0.9502 0.7190; 0.9889 0.1662 0.6915; 0.4788 0.6709 0.6882; 0.9737 0.6946 0.6781; 0.4768 0.2049 0.6773; 0.6129 0.9535 0.6768; 0.3445 0.4576 0.6752; 0.7331 0.3732 0.6668; 0.9816 0.9101 0.6497; 0.3520 0.8208 0.6407; 0.0921 0.3250 0.6406; 0.2395 0.0850 0.6388; 0.7166 0.5808 0.6365; 0.7368 0.1136 0.6312; 0.2196 0.6115 0.6256; 0.7195 0.7791 0.6127; 0.4731 0.3315 0.5957; 0.9779 0.5005 0.5846; 0.4718 0.9932 0.5832; 0.4764 0.5296 0.5751; 0.9663 0.0259 0.5749; 0.8473 0.2837 0.5706; 0.0951 0.7889 0.5691; 0.2194 0.1905 0.5625; 0.4634 0.7466 0.5443; 0.8329 0.6475 0.5348; 0.5969 0.1472 0.5347; 0.7264 0.9114 0.5335; 0.2089 0.4093 0.5308; 0.2237 0.9434 0.5233; 0.7128 0.4380 0.5202; 0.2093 0.6079 0.5086; 0.9646 0.1570 0.4911; 0.4680 0.3261 0.4803; 0.9587 0.8199 0.4770; 0.9689 0.3554 0.4708; 0.4528 0.8534 0.4676; 0.3430 0.1129 0.4654; 0.5785 0.6174 0.4641; 0.7110 0.0145 0.4567; 0.9541 0.5713 0.4385; 0.3276 0.4767 0.4298; 0.0814 0.9753 0.4296; 0.7011 0.2352 0.4265; 0.2130 0.7392 0.4261; 0.7105 0.7702 0.4171; 0.2029 0.2639 0.4159; 0.6999 0.4336 0.4044; 0.4556 0.9854 0.3869; 0.9620 0.1526 0.3753; 0.4459 0.6494 0.3694; 0.4613 0.1833 0.3653; 0.9394 0.6802 0.3620; 0.8233 0.9400 0.3598; 0.0825 0.4395 0.3589; 0.1930 0.8505 0.3504; 0.4395 0.3880 0.3341; 0.8308 0.3038 0.3253; 0.7016 0.5596 0.3237; 0.2052 0.0695 0.3230; 0.5642 0.8087 0.3218; 0.7026 0.0947 0.3129; 0.1949 0.5965 0.3097; 0.9339 0.8153 0.2797; 0.1813 0.2583 0.2789; 0.4594 0.9950 0.2650; 0.9430 0.4743 0.2630; 0.9630 0.0160 0.2617; 0.4302 0.4952 0.2575; 0.5808 0.2678 0.2549; 0.2989 0.7728 0.2543; 0.6858 0.6684 0.2470", "Hf": "0.9905 0.8554 0.7168; 0.5110 0.3552 0.7167; 0.2717 0.1207 0.7122; 0.7372 0.6104 0.7099; 0.9948 0.1779 0.6138; 0.4894 0.6814 0.6102; 0.7424 0.9447 0.6090; 0.2439 0.4404 0.6060; 0.4877 0.0049 0.5066; 0.9783 0.5087 0.5052; 0.7356 0.2688 0.5018; 0.2306 0.7714 0.5008; 0.4678 0.3356 0.4017; 0.9738 0.8325 0.4005; 0.2285 0.0943 0.3979; 0.7157 0.5984 0.3958; 0.9727 0.1562 0.3014; 0.7230 0.9279 0.2921; 0.2053 0.4283 0.2908; 0.4594 0.6634 0.2876", "Zr": "0.7198 0.0975 0.7146; 0.9745 0.3350 0.7108; 0.4575 0.8390 0.7092; 0.2077 0.6075 0.7004; 0.4660 0.1666 0.6046; 0.9514 0.6714 0.6025; 0.2076 0.9310 0.6000; 0.7113 0.4282 0.5992; 0.9500 0.9935 0.4996; 0.4440 0.4966 0.4986; 0.2013 0.2551 0.4959; 0.6929 0.7587 0.4939; 0.9344 0.3254 0.3945; 0.4383 0.8202 0.3912; 0.6897 0.0827 0.3911; 0.1854 0.5860 0.3869; 0.4427 0.1544 0.2905; 0.9067 0.6448 0.2869; 0.1896 0.9057 0.2829; 0.6700 0.4095 0.2826"}}, "run_times": ["a crystal's r²SCAN+rVV10 relaxation in VASP, with steps from PET-MAD, 2 runs (12 to 24 atoms): 255 to 776 s each on 16 vCPUs (AMD EPYC).", "a search of the faces with the learned potential PET-MAD, 2 runs (120 atoms): 695 to 2,247 s each on 16 vCPUs (AMD EPYC).", "a film's r²SCAN+rVV10 relaxation in VASP, with steps from PET-MAD, 3 runs (120 atoms): 903 to 2,726 s each on 32 vCPUs (AMD EPYC).", "relaxations with the learned potential PET-MAD, 2 runs (120 atoms): 111 s each on 8 vCPUs (AMD EPYC, Intel Xeon).", "a film's single points in VASP, in r²SCAN+rVV10, r²SCAN, PBEsol and the LDA, with Bader's charges by critic2 (120 atoms): 1,677 s on 32 vCPUs (AMD EPYC).", "a film's one-shot HSE06 single point in VASP, after one in r²SCAN+rVV10 (120 atoms): 7,054 s on 32 vCPUs (AMD EPYC).", "a crystal's single points in VASP, in r²SCAN+rVV10, r²SCAN, PBEsol and the LDA, with Bader's charges by critic2 (24 atoms): 374 s on 8 vCPUs (AMD EPYC).", "a crystal's one-shot HSE06 single point in VASP, after one in r²SCAN+rVV10, 2 runs (24 atoms): 281 to 952 s each on 16 vCPUs (AMD EPYC, Intel Xeon).", "a crystal's single points in VASP, in r²SCAN+rVV10, r²SCAN, PBEsol and the LDA, with Bader's charges by critic2, 2 runs (12 to 24 atoms): 322 to 505 s each on 16 vCPUs (AMD EPYC).", "a crystal's one-shot HSE06 single point in VASP, after one in r²SCAN+rVV10 (12 atoms): 210 s on 8 vCPUs (AMD EPYC)."]}